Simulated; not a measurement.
{"formula": "PdCrO2", "space_group": "R-3m", "property": "the elastic constants, and the bulk, shear and Young's moduli", "method": {"name": "small strains, starting from the crystal as relaxed in r²SCAN", "program": "VASP 6.6.1", "run_in": "r²SCAN", "as_run": ["VASP strained the relaxed crystal, in r²SCAN."], "by_quantity": ["bulk modulus: r²SCAN, Hill's mean"], "in_general": "The cell is strained slightly along each independent direction, its atoms are relaxed, and the elastic constants are read from the stresses, in the ground state's own method and magnetic order. The moduli are Hill's means for a dense polycrystal at 0 K. They say how a perfect crystal gives at first, and nothing of when it yields or breaks. Our DFT code, VASP or ABINIT gives the forces and stresses, and our own scripts fit the constants to them. Outside our DFT code they also relax the atoms, and they correct VASP's stress for its cutoff.", "caveats": ["The ground state's runs didn't search the filling of the open d or f shell, so a state of lower energy, perhaps with a gap, may have been missed."]}, "notes": ["VASP strained the relaxed crystal, in r²SCAN."], "values": {"bulk_modulus_in_GPa": 191, "shear_modulus_in_GPa": 73, "Young's_modulus_in_GPa": 195}, "structure": {"cell": {"a": 2.92, "c": 18.167}, "sites": [["Pd", "3a", 0, 0, 0], ["Cr", "3b", 0, 0, 0.5], ["O", "6c", 0, 0, 0.1107]], "relaxed_in": "r²SCAN", "starting_structure": "a calculated one from the Materials Project"}, "notes_on_the_results": {"notes": ["Elastic constants in GPa (atoms relaxed under strains of about 2%, x along a and y in the plane of a and b, averaged over magnetic domains): C₁₁ = 262, C₁₂ = 106, C₁₃ = 136, C₃₃ = 545, C₄₄ = 47.7, C₁₄ = −5.3.", "A polycrystal, by Hill's mean: bulk modulus 191 GPa, shear modulus 73.4 GPa, Young's modulus 195 GPa, Poisson's ratio 0.33."]}, "run_times": {"this_calculation": ["The learned potential PET-OMat, finite-difference Hessian to precondition DFT's relaxation, 9 runs (16 atoms): 9 to 12 s each on 4 vCPUs (AMD EPYC), summing to 99 s.", "VASP, r²SCAN relaxation in a fixed cell for the elastic constants, 9 runs (16 atoms, 990 k-points, spin-polarised): from 60 min (2 steps) to 8.1 h (4 steps) on 32 vCPUs, summing to 30 h.", "Together these used 945 vCPU-hours."]}}